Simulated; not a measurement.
{"formula": "Pd3Sb", "space_group": "Pmmn", "property": "optical response and colour of a metal", "method": {"name": "r²SCAN", "program": "dft", "known_error": "In our tests on 21 metals, its reflectance near 633 nm missed the measured one by 4 percentage points in the median, but by 19 to 28 in copper, TiN and AuAl₂, and in an earlier test by 38 in VN."}, "notes": ["The spectrum is that of independent particles, without local fields or spin–orbit coupling. The free electrons' damping isn't calculated, but taken as 0.1 eV. The transitions between bands are smeared by 0.1 eV, and their lifetimes, which would smooth peaks and dips, are left out.", "A reflectance is a flat surface's at normal incidence, and the colour is that of its mirror reflection in daylight. They and ε are means over polarisations. The film is free-standing and has that mean ε, and the sunlight is AM1.5G. The sphere is far smaller than the wavelength, and a value for a range is a mean over photon energy.", "The lowest plasmon is taken as the first energy at which ε₁ rises through zero with an ε₂ under 2, or under 5 if that zero is sharp."], "structure": {"origin_choice": 2, "cell": {"a": 4.625, "b": 5.725, "c": 4.903}, "sites": [["Pd", "2a", 0.25, 0.25, 0.1706], ["Pd", "4e", 0.25, 0.0005, 0.6766], ["Sb", "2b", 0.25, 0.75, 0.192]], "relaxed_in": "r²SCAN", "starting_structure": "a calculated one from the Alexandria database"}, "values": {"unscreened_plasma_energy_of_free_electrons_eV": 5.34, "least_unscreened_plasma_energy_over_polarisations_eV": 4.14, "polarisation_of_plasmon_and_onset": "along a", "lowest_plasmon_eV": null, "interband_onset_eV": null, "reflectance_percent": {"450 nm": 46, "550 nm": 54, "633 nm": 56, "650 nm": 56}, "permittivity_at_633_nm": {"ε1": -3.6, "ε2": 16}, "interband_ε2": {"0.5 eV": 72, "0.75 eV": 42, "1 eV": 26, "1.25 eV": 20, "1.5 eV": 16, "2 eV": 15, "3 eV": 10, "5 eV": 6.0}, "plasmonic_quality_−ε1/ε2_at_633_nm": 0.23, "colour_CIELAB": {"L*": 78, "a*": 0, "b*": 7, "C*": 7}, "sunlight_absorbed_by_an_opaque_piece_percent": 38, "daylight_through_a_10_nm_film_percent": 31, "width_of_hyperbolic_range_eV": 0.0, "absorption_of_a_small_sphere_in_water_um2_per_um3": {"400 to 700 nm": 21, "700 to 1350 nm": 6.0}, "mean_interband_ε2_from_800_to_2500_nm": 32}, "ground_state": {"method": "r²SCAN", "program": "dft", "energy_above_hull_meV_per_atom": 40, "magnetic_order": "none"}, "notes_on_the_results": {"notes": ["The free electrons' plasma energy is 5.34 eV (6.3 along a, 4.1 along b and 5.3 along c). The plasmon is given for light polarised along a, where the crystal conducts best. That polarisation's ε₁ first rises through zero at 2.84 eV, but with an ε₂ of 8.3 that is too damped to count as a plasmon. That polarisation has no plasmon up to 24 eV.", "For light polarised along a, the ε₂ of the transitions between bands is already over 1 at 0.3 eV, the lowest energy that is looked at, so no onset is given.", "At 633 nm, by axis, ε is −6.7 + 10i along a, −5.4 + 20i along b and 1.2 + 17i along c. Depending on the polarisation, it reflects 60% along a, 59% along b and 50% along c, a contrast of 10 points.", "The absorption of a small sphere of it in water has no strong, clear peak between 0.5 and 5 eV, but rises to 62 μm² per μm³ by 5 eV. The sphere's plasmon needs ε₁ near −3.5 and a small ε₂.", "From 6.08 eV to 7.30 eV, ε₁ is negative for one polarisation and positive for another, and that is the widest of several such stretches. But to count as hyperbolic it has to be larger in size than ε₂ in both, and no such range is 0.05 eV wide. Within that stretch it comes nearest at 6.44 eV, where ε is 0.56 + 6.8i along a, 0.01 + 5.8i along b and −0.47 + 5.9i along c."]}, "run_times": {"this_property": ["r²SCAN single point with independent-particle optics (8 atoms, 480 k-points, 240-point k-mesh for the optics, 142 bands, k·p interpolation between the k-points): 2.1 min on 4 vCPUs (AMD EPYC)."]}}